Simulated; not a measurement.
{"formula": "RbLiPdCl6", "space_group": "P312", "property": "orbital make-up of the electronic states", "method": {"name": "r²SCAN+rVV10, with Löwdin's projections of the states", "program": "our DFT code", "known_error": "In our tests on 61 crystals, our DFT code and VASP agreed within 0.05 eV on a centre and 1 point on a share nine times in ten, but another choice of orbitals often changes a share by 10 to 60% of itself, and typically moves a centre by 0.1 eV, or by 0.3 for an early metal's d and 0.7 for a metal's p."}, "notes": ["Our DFT code projects the states on free atoms' orbitals, made orthogonal by Löwdin's method, and our own script averages over energy, so counts and shares are approximate.", "A shell's centre is the mean energy of the middle 80% of its filled states, over all its element's atoms, and its marks are the means around their 10% and 90% points. Its count includes its share of the bonds, so a formally empty shell has one too.", "Energies are from the valence-band top, and states are counted down to −12 eV, or −17 for Rb 4p and Cl 3p. A shell may have gaps between its marks, so its centre is a mean and needn't be a level. Weight in a distant band can pull a mark far out, and the centre too.", "The shares of the highest filled and the lowest empty state are means over any states that are degenerate with them. Those within 0.3 eV can differ, since a flatter band nearby can outweigh that state.", "The rest of the states lies in shells that aren't named, such as most elements' outer s, or in no orbital, as between the atoms. Most metals' empty p shells aren't projected on, so their neighbours' counts and shares take in part of that weight.", "These states are calculated without spin–orbit coupling, which would split Rb 4p.", "The remaining notes are on the crystal's structure and ground state.", "In our tests on compounds of Rh, Ir, Pd, Pt or Au with oxygen or a halogen, the gap in r²SCAN+rVV10 was typically 30 to 50% narrower than HSE06's, which may itself be too wide."], "values": {"filled_shells": {"Rb 4p": {"electrons_per_atom": 6.0, "centre_eV": -8.63, "lower_mark_eV": -8.7, "upper_mark_eV": -8.6}, "Pd 4d": {"electrons_per_atom": 8.2, "centre_eV": -3.39, "lower_mark_eV": -4.5, "upper_mark_eV": -0.6}, "Cl 3p": {"electrons_per_atom": 5.4, "centre_eV": -1.38, "lower_mark_eV": -3.8, "upper_mark_eV": -0.2}}, "shares_within_0.3_eV_of_the_valence_band_top_percent": {"Cl 3p": 92, "Pd 4d": 7, "the rest": 1}, "shares_within_0.3_eV_of_the_conduction_band_bottom_percent": {"Cl 3p": 61, "Pd 4d": 34, "the rest": 5}, "shares_of_the_highest_filled_state_percent": {"Cl 3p": 87, "Pd 4d": 13, "the rest": 1}, "shares_of_the_lowest_empty_state_percent": {"Cl 3p": 60, "Pd 4d": 35, "the rest": 5}}, "structure": {"cell": {"a": 6.26, "c": 7.285}, "sites": [["Rb", "1a", 0, 0, 0], ["Li", "1d", "1/3", "2/3", 0.5], ["Pd", "1f", "2/3", "1/3", 0.5], ["Cl", "6l", 0.3731, 0.0215, 0.6851]], "relaxed_in": "r²SCAN+rVV10", "starting_structure": "a calculated one from the Alexandria database"}, "ground_state": {"method": "r²SCAN+rVV10", "program": "our DFT code", "energy_above_hull_meV_per_atom": 77, "magnetic_order": "none"}, "notes_on_the_results": {"notes": ["The highest energy at which Rb 4p holds most of the states is −8.57 eV, and the next band begins 4.00 eV above that."]}, "run_times": {"this_property": ["Our DFT code, r²SCAN+rVV10 single point with density of states (9 atoms, 100 k-points, 800-point k-mesh for the density of states): 20 s on 16 vCPUs (Intel Xeon)."]}}